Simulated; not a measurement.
{"formula": "Tl2BaFe3F12", "space_group": "C2/m", "property": "Bader charges", "method": {"name": "r²SCAN+U (U = 2.5 eV on Fe), with Bader's analysis of the density", "program": "our DFT code", "known_error": "In our tests on over 100 crystals, our DFT code's and VASP's mean charges of an element differed by 0.01 e in the median, and by about 0.3 e at most, in perchlorates, where our DFT code's match a calculation with all the electrons."}, "notes": ["Sites are numbered by element in the order of the structure's list, and are given only where an element's atoms differ by 0.05 e or more.", "A Bader charge is not an oxidation state: in a salt it's usually smaller, and in an alloy it also counts how the atoms share the space.", "Our own script averages the atoms' charges, and gives any maximum of the density on a bond between two like atoms of a non-metal or metalloid to those atoms.", "The values leave out spin–orbit coupling.", "The remaining notes are on the crystal's structure and ground state.", "In our tests on five chlorides and bromides, the gap in r²SCAN with a U was up to 1.5 eV too narrow. We have tested no fluoride, whose gap may be several eV too narrow.", "r²SCAN+U can choose the wrong magnetic order, or give one to a crystal that really has none.", "With a U, an order of the d orbitals can distort a crystal far more than it really does."], "caution": "The crystal's structure or ground state is in some doubt; see the notes after the results.", "structure": {"cell": {"a": 12.295, "b": 7.59, "c": 7.238, "beta": 120.76}, "sites": [["Tl", "4i", 0.3712, 0, 0.6007], ["Ba", "2a", 0, 0, 0], ["Fe", "2c", 0, 0, 0.5], ["Fe", "4e", 0.25, 0.25, 0], ["F", "4i", 0.1343, 0, 0.4309], ["F", "4i", 0.2691, 0, 0.0907], ["F", "8j", 0.0881, 0.1895, 0.7523], ["F", "8j", 0.1609, 0.2822, 0.1501]], "relaxed_in": "r²SCAN+U (U = 2.5 eV on Fe)", "starting_structure": "a calculated one from the Alexandria database"}, "values": {"mean_charges_e": {"Tl": 0.9, "Ba": 1.74, "Fe": 1.96, "F": -0.78}, "charges_of_unlike_sites_e": {"Fe1": 1.62, "Fe2": 2.13}, "mean_basin_volumes_Å3": {"Tl": 32.4, "Ba": 22.3, "Fe": 8.1, "F": 14.9}}, "ground_state": {"method": "r²SCAN+U", "program": "our DFT code", "energy_above_hull_meV_per_atom": 8, "magnetic_order": "ferrimagnetic", "kind_of_order_is_decided_in_this_method": false}, "notes_on_the_results": {"notes": ["The remaining notes are on the crystal's structure and ground state.", "The crystal's relaxation began in space group R-3m with 18 atoms in the primitive cell, and didn't keep that symmetry.", "The magnetic order is undecided, since the lowest states are too close to rank with confidence."]}, "run_times": {"this_property": ["Our DFT code, r²SCAN+U single point with Bader charges (18 atoms, 144 k-points, spin-polarised): 3.2 min on 16 vCPUs (Intel Xeon)."]}}